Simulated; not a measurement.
{"formula": "Ba2CaSnTe4", "space_group": "P2/m", "property": "Seebeck coefficient against doping and temperature", "of": {"carriers": "electrons"}, "method": {"name": "Boltzmann equation at a constant relaxation time, on HSE06's bands with spin–orbit coupling, as our own script fitted them to its levels and r²SCAN's", "program": "The DFT code and BoltzTraP2 26.3.1", "known_error": "In our only tests with gaps over 1 eV in r²SCAN, on three oxides and TiCoSb, whose gaps reach 2.2 eV, it fell short of all 14 measured coefficients, typically by a third."}, "notes": ["BoltzTraP2 interpolated the bands from 499 k-points that symmetry leaves distinct, and misses further points near the edges by about 2 meV.", "Each mass is that of one parabolic band with as many electrons and the same conductivity or Seebeck coefficient.", "The values without an axis are for grains of all orientations side by side. In so low a symmetry the axes are the conductivity's principal ones, which are found anew at each doping and temperature.", "While one sign of carrier conducts, the coefficient depends on how the relaxation time changes with energy, and not on its length. The second set of values has scattering in proportion to the density of states, which in doped crystals missed measurements by more, nearly always falling short, and sometimes had the wrong sign.", "The highest power factor is sought among the dopings of 10¹⁷ to 10²¹ per cm³ that give the coefficient the carriers' own sign, and leave the Fermi level within 0.5 eV of the gap.", "Doping only moves the Fermi level in the static crystal's bands, which is crude at 10²¹ per cm³. Phonon drag and polarons are left out, and whether the crystal can be so doped or so heated isn't calculated.", "The remaining notes are on the crystal's structure and ground state.", "The gap in r²SCAN+rVV10 is typically 20 to 30% too narrow, by our tests."], "values": {"net_doping_per_cm3": [1e+18, 1e+19, 1e+20, 1e+21], "seebeck_coefficient_microvolt_per_K": {"300 K": [-490, -295, -123, -37], "600 K": [-587, -390, -203, -71], "900 K": [-646, -449, -257, -101]}, "seebeck_coefficient_with_scattering_by_density_of_states_microvolt_per_K": {"300 K": [-425, -237, -86, -13], "600 K": [-526, -329, -148, -26], "900 K": [-580, -382, -192, -44]}, "seebeck_coefficient_by_axis_microvolt_per_K": {"best conducting": {"300 K": [-486, -292, -123, -47], "600 K": [-592, -395, -210, -83], "900 K": [-659, -461, -270, -112]}, "second": {"300 K": [-486, -292, -122, -34], "600 K": [-580, -383, -195, -67], "900 K": [-634, -436, -244, -98]}, "third": {"300 K": [-499, -303, -125, -26], "600 K": [-589, -391, -202, -58], "900 K": [-645, -447, -254, -87]}}, "conductivity_over_relaxation_time_1e18_per_ohm_m_s": {"300 K": [0.069, 0.69, 6.9, 62], "600 K": [0.068, 0.68, 6.7, 60], "900 K": [0.065, 0.65, 6.5, 57]}, "conductivity_over_relaxation_time_by_axis_1e18_per_ohm_m_s": {"best conducting": {"300 K": [0.073, 0.73, 7.1, 78], "600 K": [0.072, 0.72, 7.1, 76], "900 K": [0.072, 0.72, 7.2, 73]}, "second": {"300 K": [0.072, 0.72, 7.0, 57], "600 K": [0.068, 0.68, 6.7, 54], "900 K": [0.063, 0.63, 6.1, 52]}, "third": {"300 K": [0.062, 0.63, 6.5, 53], "600 K": [0.064, 0.64, 6.3, 50], "900 K": [0.061, 0.61, 6.0, 47]}}, "fermi_level_above_the_conduction_band_bottom_eV": {"300 K": [-0.08, -0.01, 0.08, 0.32], "600 K": [-0.21, -0.09, 0.05, 0.31], "900 K": [-0.38, -0.2, 0.0, 0.29]}, "conductivity_mass_in_electron_masses": {"300 K": [0.41, 0.41, 0.41, 0.45], "600 K": [0.42, 0.42, 0.42, 0.47], "900 K": [0.43, 0.43, 0.44, 0.49]}, "seebeck_mass_in_electron_masses": {"300 K": [0.97, 0.98, 1.0, 1.2], "600 K": [1.0, 1.0, 1.1, 1.2], "900 K": [1.1, 1.1, 1.1, 1.2]}, "highest_power_factor_over_relaxation_time_1e10_W_per_m_K2_s": {"300 K": 10, "600 K": 34, "900 K": 61}, "doping_at_that_power_factor_per_cm3": {"300 K": 1e+20, "600 K": 5e+20, "900 K": 6e+20}, "seebeck_coefficient_at_that_power_factor_microvolt_per_K": {"300 K": -125, "600 K": -106, "900 K": -131}, "gap_of_these_bands_eV": 1.96}, "structure": {"cell": {"a": 8.196, "b": 4.719, "c": 8.21, "beta": 109.31}, "sites": [["Ba", "1a", 0, 0, 0], ["Ba", "1f", 0, 0.5, 0.5], ["Ca", "1e", 0.5, 0.5, 0], ["Sn", "1g", 0.5, 0, 0.5], ["Te", "2m", 0.2755, 0, 0.7593], ["Te", "2n", 0.2747, 0.5, 0.2568]], "relaxed_in": "r²SCAN+rVV10", "starting_structure": "a calculated one from the Alexandria database"}, "ground_state": {"method": "r²SCAN+rVV10", "program": "dft", "energy_above_hull_meV_per_atom": 48, "magnetic_order": "none"}, "notes_on_the_results": {"notes": ["The bands are r²SCAN's, corrected by a fit to HSE06's own levels at 44 k-points. Near the edges the fit misses a point that is left out of it by about 2 meV, on average.", "The bands have a gap of 1.96 eV, against a gap of 1.66 eV in r²SCAN with spin–orbit coupling.", "Within 0.3 eV of their bottom, the conduction bands have minima at Γ (one valley), at the zone-boundary point k = (0.5, 0.5, −0.5) (one valley, shared by 2 bands, 0.01 eV higher), at the zone-boundary point k = (0.5, 0, 0) (one valley, 0.17 eV higher) and at the zone-boundary point k = (0, 0, 0.5) (one valley, 0.25 eV higher). Here k is in the reciprocal axes of the conventional cell. Valleys with a barrier of under 15 meV between them count as one."]}, "run_times": {"this_property": ["r²SCAN single point, 2 runs (8 atoms): 11 s (32 k-points) and 21 s (120 k-points) on 4 vCPUs (AMD EPYC).", "r²SCAN single point with band energies, 2 runs (8 atoms, 32 k-points): 20 s (bands at 57 k-points) and 28 s (bands at 89 k-points) on 4 vCPUs (AMD EPYC).", "r²SCAN+SOC single point with band energies, 8 runs (8 atoms, 32 k-points): from 9 s (bands at 8 k-points) to 72 s (bands at 122 k-points) on 16 vCPUs, summing to 4.4 min.", "Gaussian-process model of a hybrid's correction to the bands, 3 runs: 1 to 2 s each on 4 vCPUs (AMD EPYC), summing to 5 s.", "HSE06+SOC single point with band energies, 2 runs (8 atoms, 12 k-points, light settings): 2.5 min (bands at 16 k-points) and 3.4 min (bands at 20 k-points) on 16 vCPUs (Intel Xeon).", "BoltzTraP2, band interpolation and Boltzmann transport (8 atoms, 9 bands, 499 irreducible k-points): 5 s on 4 vCPUs (AMD EPYC).", "BoltzTraP2, band interpolation and search for valleys (8 atoms, 9 bands, 499 irreducible k-points): 3 s on 4 vCPUs (AMD EPYC).", "Together these used 2.8 vCPU-hours."]}}